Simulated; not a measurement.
{"material": "amorphous SiO₂/largely crystalline HfO₂ with an oxide layer of 75% Ho and 25% U", "family": "dipole layers between amorphous silica and largely crystalline hafnia", "design": {"dopant": "U", "codopant": "Ho", "share": 75}, "added_cations_1e14_per_cm2": {"Ho": 5.44, "U": 1.81}, "method": "Learned potentials made this structure. NEP89 quenched the two films, and PET-MAD relaxed them, and then, with every mass set to 25 u, melted the middle of the stack at 5000 K, held it at 3200 K for 4.5 ps, cooled it to 1400 K in 9 ps and then to 100 K, and relaxed it. r²SCAN in our DFT code at 500 eV (PAW, Γ point, dipole correction) then relaxed it for up to 12 steps, towards 0.12 eV/Å. Atoms tagged 0 stayed where the potentials put them, and those tagged 2 moved as one body. The undoped stacks' and crystalline oxides' values were calculated beforehand in our DFT code, with the same PAW files. A threshold shift is the vacuum step of a blank, which is the same stack with a layer of HfO₂, less this stack's. The learned potential is poor for open 4f shells, so it melted Y in place of Ho, and only the DFT relaxation tells the two apart. There Ho is trivalent, with its 4f electrons held in the core, so their levels are left out of the gap.", "check_against_measurements": "This method missed its check: for six elements, differences between mean shifts were 0.32 V off, where 0.25 was allowed and predicting no change gives 0.44. That supports a large change's direction, and not its size. The other quantities are unchecked. No measured shift was compared for Ho. No measured shift was compared for U.", "limits": "There is no silicon channel, gate metal or fixed charge, and the layer was put at the interface by hand. The potentials have no explicit long-range electrostatics. PET-MAD's energies favour large dipoles more than r²SCAN's do, so it probably exaggerates differences between layers. The slab's free faces can set its gap. The melt's height is fixed by an assumed volume for each oxide, which the added thickness mostly repeats.", "note": "This is one small glass. Its step scatters from glass to glass by 0.6 to 1.2 V, depending on the layer, so only the mean of many is a prediction. A state's shares are as our DFT code divides it among the atoms, and another division would give other shares.", "caution": "Some of these results are doubtful; see the notes after them.", "zero_of_the_shifts": "The blank only adds HfO₂ to HfO₂, which should shift nothing, yet its vacuum step lies 0.26 ± 0.05 V from that of the stack with no layer, for an unknown cause. So the zero of these shifts is unsure by about that much, and those from the blank were mostly more negative than the measured ones. This layer's mean shift is negative from the blank and positive from the stack with no layer, so the calculation doesn't show which way it moves a threshold.", "threshold_shift_of_all_cells_V": {"mean": -0.225, "standard_error": 0.073, "cells": 126, "mean_from_the_stack_with_no_layer": 0.042}, "r2SCAN": {"vacuum_step_hafnia_less_silica_eV": -1.412, "slab_gap_eV": 2.13, "highest_filled_state_shares": {"O": 0.94, "Si": 0.02, "Hf": 0.02, "Ho": 0.01, "U": 0.01}, "lowest_empty_state_shares": {"O": 0.09, "Si": 0.0, "Hf": 0.01, "Ho": 0.0, "U": 0.9}, "threshold_shift_V": -0.449, "largest_force_left_eV_per_angstrom": 0.082, "dopants": {"Ho": {"effective_coordination_number": 5.86, "oxygen_bond_angstrom": 2.262, "share_of_its_oxygens_on_Si": 0.44, "share_of_its_oxygens_on_Hf": 0.53}, "U": {"effective_coordination_number": 4.62, "oxygen_bond_angstrom": 2.019, "share_of_its_oxygens_on_Si": 0.09, "share_of_its_oxygens_on_Hf": 0.55}}, "Si_O_Si_bridges": 41, "oxygens_on_one_Si": 14, "O_O_bonds": 0}, "structure_from_the_learned_potentials": {"cell_angstrom": [10.5, 10.5, 29.0], "elements": "O O O O Si O Si O O O O O Si O O Si Si Si O Si Si O O O Si O Si O O Si O O O Si O O O O O Si Si O O Si O O O O O Si Si O O O O O O Si Si O Si O O O Si Si O O Si O O Si O Hf Hf O O O O O O O O O O O O Hf O O Hf Hf O O O Hf Hf O O Hf O Hf Hf O Hf Hf Hf Hf O O Hf O Hf O O O O O O O O O O Hf O O O O Hf Hf Hf Hf O O O O Hf O Hf O O Hf O O O O O O O O Ho O U Ho O O O O O Ho O Ho Ho U O Ho O", "tags": "01001111001000010100011011110001001000001110110010001011111100011010110121211222221112211222122211121112112111222212111121112122211212222221211111111111111111111111111", "positions_angstrom": [[7.958, 3.794, 7.41], [6.194, 8.429, 9.714], [5.118, 6.359, 5.11], [9.864, 5.05, 5.86], [2.88, 9.661, 9.356], [0.828, 2.853, 9.536], [2.854, 5.14, 12.42], [7.957, 9.208, 11.425], [9.252, 0.925, 7.562], [0.346, 1.408, 5.429], [8.004, 0.697, 20.065], [6.62, 9.999, 7.424], [1.799, 3.466, 8.373], [5.679, 4.941, 7.199], [5.818, 0.955, 5.251], [1.475, 7.838, 11.318], [1.825, 1.175, 6.106], [7.192, 7.896, 10.832], [1.164, 7.209, 6.317], [4.845, 2.131, 5.802], [5.746, 4.946, 5.566], [5.901, 3.789, 9.469], [5.783, 0.144, 11.85], [1.703, 10.051, 6.112], [0.853, 1.383, 10.227], [7.483, 7.547, 16.464], [0.349, 3.142, 12.499], [9.743, 3.953, 11.682], [5.318, 7.782, 7.44], [0.31, 5.913, 6.891], [3.46, 8.271, 5.765], [4.087, 4.816, 11.388], [8.858, 8.914, 8.591], [5.643, 9.071, 8.373], [1.941, 0.757, 16.306], [2.117, 8.838, 8.191], [7.311, 4.863, 5.102], [4.976, 3.59, 5.05], [1.847, 2.175, 7.394], [2.095, 8.552, 6.592], [9.557, 7.549, 9.179], [7.036, 5.66, 14.06], [7.581, 0.572, 9.724], [9.296, 1.217, 5.932], [0.738, 8.44, 12.605], [3.24, 3.87, 8.998], [4.357, 10.012, 8.691], [9.771, 6.56, 7.917], [10.307, 2.833, 14.03], [6.4, 3.652, 7.883], [5.002, 7.804, 5.84], [8.697, 2.614, 5.356], [0.384, 7.684, 10.081], [8.28, 0.032, 5.383], [10.172, 0.339, 9.864], [8.344, 1.008, 12.303], [2.021, 6.377, 11.752], [8.891, 0.059, 8.891], [7.289, 0.294, 11.351], [2.743, 8.732, 10.702], [6.719, 10.214, 5.787], [3.318, 1.574, 5.528], [5.481, 2.404, 7.312], [0.755, 1.654, 11.834], [9.827, 4.072, 15.004], [8.514, 4.124, 5.914], [2.221, 0.57, 9.834], [6.064, 8.851, 5.162], [4.37, 3.667, 10.196], [8.4, 6.918, 10.207], [1.253, 4.799, 7.624], [1.635, 10.089, 15.16], [6.44, 2.5, 22.126], [3.967, 9.244, 19.812], [7.904, 2.498, 23.519], [7.953, 7.788, 19.752], [2.838, 7.486, 19.571], [1.186, 6.001, 22.129], [1.187, 9.505, 22.126], [1.189, 2.504, 22.136], [9.162, 9.514, 21.928], [3.95, 7.754, 23.885], [2.838, 4.388, 19.308], [0.068, 0.758, 20.167], [7.797, 9.484, 14.732], [6.757, 4.246, 23.948], [3.914, 9.515, 21.93], [9.115, 9.532, 19.739], [2.405, 6.193, 16.812], [3.949, 4.252, 23.896], [5.326, 7.749, 22.42], [7.909, 5.997, 23.518], [0.323, 2.69, 18.323], [1.512, 7.753, 23.938], [9.165, 2.501, 21.937], [5.32, 0.751, 22.418], [7.124, 4.072, 17.288], [5.501, 4.217, 16.048], [5.283, 9.253, 18.326], [0.071, 0.754, 22.421], [2.974, 1.899, 18.362], [6.581, 7.677, 18.269], [4.104, 5.972, 19.721], [6.762, 7.748, 23.944], [1.378, 4.425, 17.79], [1.254, 0.841, 18.213], [7.909, 9.502, 23.515], [4.147, 5.706, 15.876], [4.904, 0.773, 20.198], [10.4, 7.867, 20.242], [2.659, 6.001, 23.515], [6.436, 9.5, 22.13], [2.657, 2.502, 23.523], [9.196, 4.252, 23.892], [5.375, 0.824, 16.391], [1.505, 0.751, 23.947], [2.334, 9.837, 18.903], [6.555, 7.018, 11.98], [8.462, 3.841, 15.842], [7.975, 2.559, 18.284], [9.196, 0.75, 23.893], [5.284, 7.627, 20.307], [5.419, 2.782, 18.195], [9.274, 6.124, 19.781], [6.754, 0.751, 23.944], [7.744, 5.546, 18.492], [3.947, 0.754, 23.892], [1.508, 4.255, 23.95], [0.074, 7.754, 22.416], [9.294, 2.369, 19.778], [9.032, 9.067, 16.354], [0.073, 4.25, 22.424], [7.858, 9.564, 17.976], [9.164, 6.003, 21.932], [9.201, 7.755, 23.885], [3.916, 5.998, 21.932], [2.658, 9.505, 23.513], [3.914, 2.506, 21.938], [5.321, 4.247, 22.423], [10.337, 9.77, 17.959], [6.438, 5.996, 22.133], [4.128, 2.721, 19.761], [10.185, 7.513, 16.376], [4.16, 2.291, 10.934], [2.97, 3.771, 16.399], [10.444, 10.067, 15.07], [1.817, 3.888, 12.551], [5.104, 7.331, 15.152], [3.15, 5.61, 13.994], [5.054, 6.245, 17.906], [1.012, 6.707, 14.854], [5.226, 4.322, 20.362], [6.933, 7.565, 14.296], [1.35, 7.912, 17.966], [0.514, 4.52, 16.0], [0.318, 5.915, 18.522], [9.862, 5.378, 14.02], [8.728, 7.576, 13.411], [4.219, 2.221, 14.288], [3.895, 0.95, 12.517], [2.39, 0.006, 13.822], [6.463, 0.747, 18.472], [9.51, 9.851, 13.069], [4.104, 2.198, 16.237], [2.006, 8.625, 15.765], [8.475, 5.53, 12.324], [9.894, 4.232, 20.347]]}, "structure_after_r2SCAN": {"cell_angstrom": [10.5, 10.5, 29.0], "elements": "O O O O Si O Si O O O O O Si O O Si Si Si O Si Si O O O Si O Si O O Si O O O Si O O O O O Si Si O O Si O O O O O Si Si O O O O O O Si Si O Si O O O Si Si O O Si O O Si O Hf Hf O O O O O O O O O O O O Hf O O Hf Hf O O O Hf Hf O O Hf O Hf Hf O Hf Hf Hf Hf O O Hf O Hf O O O O O O O O O O Hf O O O O Hf Hf Hf Hf O O O O Hf O Hf O O Hf O O O O O O O O Ho O U Ho O O O O O Ho O Ho Ho U O Ho O", "tags": "01001111001000010100011011110001001000001110110010001011111100011010110121211222221112211222122211121112112111222212111121112122211212222221211111111111111111111111111", "positions_angstrom": [[7.958, 3.794, 7.41], [6.25, 8.471, 9.71], [5.118, 6.359, 5.11], [9.864, 5.05, 5.86], [2.907, 9.626, 9.348], [0.886, 2.826, 9.562], [3.044, 5.075, 12.258], [8.164, 9.242, 11.323], [9.252, 0.925, 7.562], [0.346, 1.408, 5.429], [8.807, 0.79, 19.706], [6.62, 9.999, 7.424], [1.799, 3.466, 8.373], [5.679, 4.941, 7.199], [5.818, 0.955, 5.251], [1.6, 7.733, 11.248], [1.825, 1.175, 6.106], [7.278, 7.963, 10.815], [1.164, 7.209, 6.317], [4.845, 2.131, 5.802], [5.746, 4.946, 5.566], [5.978, 3.787, 9.446], [6.035, 0.107, 11.848], [1.703, 10.051, 6.112], [0.915, 1.348, 10.23], [8.058, 7.631, 16.176], [0.532, 3.139, 12.456], [9.919, 3.956, 11.66], [5.318, 7.782, 7.44], [0.31, 5.913, 6.891], [3.46, 8.271, 5.765], [4.268, 4.752, 11.255], [8.858, 8.914, 8.591], [5.643, 9.071, 8.373], [2.612, 0.774, 15.947], [2.117, 8.838, 8.191], [7.311, 4.863, 5.102], [4.976, 3.59, 5.05], [1.847, 2.175, 7.394], [2.095, 8.552, 6.592], [9.577, 7.554, 9.175], [7.346, 5.818, 14.024], [7.67, 0.641, 9.701], [9.296, 1.217, 5.932], [1.014, 8.278, 12.634], [3.264, 3.905, 8.919], [4.357, 10.012, 8.691], [9.771, 6.56, 7.917], [10.587, 2.926, 14.021], [6.4, 3.652, 7.883], [5.002, 7.804, 5.84], [8.697, 2.614, 5.356], [0.404, 7.687, 10.096], [8.28, 0.032, 5.383], [10.248, 0.293, 9.84], [8.583, 1.037, 12.242], [2.132, 6.239, 11.565], [8.943, 0.055, 8.88], [7.514, 0.324, 11.325], [2.843, 8.623, 10.629], [6.719, 10.214, 5.787], [3.318, 1.574, 5.528], [5.481, 2.404, 7.312], [0.811, 1.602, 11.838], [10.26, 4.272, 14.907], [8.514, 4.124, 5.914], [2.261, 0.514, 9.862], [6.064, 8.851, 5.162], [4.434, 3.632, 10.055], [8.434, 6.913, 10.201], [1.253, 4.799, 7.624], [2.154, 10.098, 14.862], [7.323, 2.571, 21.76], [4.733, 9.306, 19.439], [8.788, 2.569, 23.152], [8.783, 7.908, 19.543], [3.667, 7.545, 19.176], [2.07, 6.072, 21.763], [2.071, 9.576, 21.759], [2.073, 2.575, 21.769], [10.046, 9.585, 21.562], [4.834, 7.825, 23.518], [3.575, 4.454, 19.01], [0.878, 0.85, 19.819], [8.372, 9.621, 14.553], [7.64, 4.317, 23.582], [4.798, 9.586, 21.563], [9.924, 9.624, 19.423], [3.121, 6.225, 16.562], [4.833, 4.323, 23.529], [6.21, 7.82, 22.053], [8.793, 6.068, 23.151], [0.971, 2.716, 17.898], [2.396, 7.824, 23.572], [10.049, 2.572, 21.57], [6.204, 0.822, 22.052], [7.558, 4.317, 17.19], [6.038, 4.163, 15.718], [6.047, 9.324, 17.99], [0.954, 0.825, 22.054], [3.627, 1.99, 18.073], [7.37, 7.733, 18.101], [4.875, 5.994, 19.372], [7.646, 7.82, 23.578], [2.084, 4.451, 17.472], [1.965, 0.878, 17.874], [8.793, 9.573, 23.148], [4.709, 5.693, 15.491], [5.709, 0.846, 19.831], [11.263, 7.961, 19.868], [3.543, 6.072, 23.148], [7.32, 9.571, 21.763], [3.541, 2.573, 23.157], [10.08, 4.324, 23.526], [6.114, 0.933, 16.072], [2.389, 0.822, 23.581], [3.102, 9.894, 18.533], [6.624, 7.171, 12.011], [8.925, 4.124, 15.785], [8.543, 2.834, 18.164], [10.08, 0.821, 23.527], [6.108, 7.665, 19.927], [6.05, 2.822, 17.852], [10.096, 6.218, 19.459], [7.637, 0.822, 23.578], [8.482, 5.75, 18.295], [4.831, 0.825, 23.525], [2.392, 4.326, 23.583], [0.958, 7.824, 22.05], [10.048, 2.489, 19.421], [9.671, 9.109, 16.102], [0.957, 4.321, 22.058], [8.573, 9.605, 17.741], [10.047, 6.074, 21.566], [10.085, 7.826, 23.519], [4.8, 6.069, 21.566], [3.542, 9.576, 23.147], [4.798, 2.577, 21.571], [6.205, 4.318, 22.057], [11.065, 9.82, 17.628], [7.322, 6.068, 21.766], [4.834, 2.776, 19.45], [10.776, 7.537, 16.172], [4.214, 2.211, 10.674], [3.544, 3.792, 16.033], [10.974, 10.134, 14.818], [2.047, 3.803, 12.44], [5.475, 7.494, 15.034], [3.502, 5.637, 13.743], [5.945, 6.076, 17.601], [1.498, 6.797, 14.57], [6.036, 4.35, 19.984], [7.27, 7.77, 14.165], [2.078, 7.961, 17.668], [1.064, 4.709, 15.755], [1.118, 5.992, 18.215], [10.252, 5.518, 13.849], [8.985, 7.646, 13.181], [4.673, 2.202, 14.002], [4.189, 0.968, 12.321], [2.737, -0.091, 13.426], [7.226, 0.844, 18.163], [9.859, 9.924, 12.904], [4.795, 2.263, 15.948], [2.541, 8.647, 15.474], [8.719, 5.581, 12.295], [10.762, 4.311, 19.987]]}, "notes_on_the_results": {"known_limit": "Where our DFT code holds a lanthanide's 4f shell in the core, it uses pslibrary's PAW files with an added f projector. That projector was set by agreement with VASP, so a repeat in VASP isn't wholly independent. "}, "run_times": ["melt and quench of 2 cells with the learned potential PET-MAD, 64 runs (167 atoms): 2,405 to 5,706 s each on 4 vCPUs (AMD EPYC, Intel Xeon).", "r²SCAN relaxation in our DFT code, 128 runs (167 atoms): 357 to 2,439 s each on 16 vCPUs (AMD EPYC, Intel Xeon).", "HSE06 single point in our DFT code, 4 runs (167 atoms): 671 to 1,507 s each on 16 vCPUs (AMD EPYC, Intel Xeon)."]}